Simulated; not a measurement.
{"formula": "VPt2", "space_group": "Immm", "property": "relaxed structure and ground state", "method": {"name": "HSEsol", "program": "dft", "in_general": "The crystal is relaxed with density functional theory in a plane-wave PAW code, using HSEsol, a hybrid of PBEsol with a quarter of exact exchange at short range, with spin. DFT starts from a learned potential's guess (PET-MAD or PET-OMat) where that lies near the starting structure, and from the starting structure too where the guess goes far. A few collinear magnetic orders are tried wherever a moment survives, and the relaxation keeps the starting symmetry unless such an order lowers it. All this is at 0 K, for perfectly ordered crystals, without zero-point energy, spin–orbit coupling, a Hubbard U or long-range dispersion forces. Here r²SCAN relaxes each crystal first and searches its magnetic orders. HSEsol then relaxes it again on a coarser k-mesh, and its energy is corrected to the usual mesh by the change that r²SCAN shows between the two. In HSE06, where we tested it, that leaves an error of about 2 meV per atom in an insulator, and up to 20 in a metal. Where both functionals give a crystal no moments and a gap of over 0.15 eV, and r²SCAN shows that the coarser mesh displaces its structure, that is corrected in the same way.", "caveats": ["In a magnetic alloy or element, HSEsol has several states of the d orbitals, and one of lower symmetry may lie below this one. In our tests in HSE06 one did in four of eight such metals, by 0.04 to 0.21 eV per atom.", "HSEsol keeps HSE06's screening length, which HSE06's authors chose partly by its agreement with 13 solids' measured band gaps."]}, "notes": ["In a magnetic alloy or element, HSEsol has several states of the d orbitals, and one of lower symmetry may lie below this one. In our tests in HSE06 one did in four of eight such metals, by 0.04 to 0.21 eV per atom.", "HSEsol began from r²SCAN's result, and ran on a coarser k-mesh. Its energy is corrected to the usual mesh by the change that r²SCAN shows between the two, which in a metal leaves it uncertain by 5 to 20 meV per atom."], "structure": {"cell": {"a": 2.71, "b": 3.802, "c": 8.258}, "sites": [["V", "2a", 0, 0, 0], ["Pt", "4i", 0, 0, 0.3374]], "relaxed_in": "HSEsol", "starting_structure": "a measured one from the Crystallography Open Database", "before_relaxation": {"space_group": "Immm", "cell": {"a": 2.73, "b": 3.8, "c": 8.323}, "sites": [["V", "2a", 0, 0, 0], ["Pt", "4i", 0, 0, 0.341]]}}, "values": {"volume_Å3_per_atom": 14.18, "density_g_per_cm3": 17.21, "formation_energy_eV_per_atom": -0.714, "band_gap_eV": 0.0, "magnetic_order": "antiferromagnetic", "net_spin_moment_μB_per_formula_unit": 0.0, "largest_atomic_spin_moment_μB": 1.4}, "measured": ["Measured at an unlisted temperature: a = 2.730 Å, b = 3.800 Å and c = 8.323 Å (Giessen and Grant, Journal of the Less-Common Metals 8, 114, 1965; COD 1538092). The relaxed volume is 1.5% smaller. In the measured cell, the relaxed fractional coordinates put every atom within 0.03 Å of its measured place."], "notes_on_the_results": {"notes": ["Relaxed VPt₂: space group Immm, 3 atoms in the primitive cell, 14.18 Å³ per atom, 17.21 g/cm³", "Neighbours: V has 10 Pt (8 at 2.69 and 2 at 2.79 Å) and 2 V at 2.71 Å [cuboctahedron]. Pt has 7 Pt (1 at 2.69, 2 at 2.71 and 4 at 2.74 Å) and 5 V (4 at 2.69 and 1 at 2.79 Å) [cuboctahedron].", "Formation energy: −0.714 eV per atom, from bcc V (space group Im-3m, ferromagnetic in the lowest state that our search found in HSEsol, unlike the real metal) and fcc Pt (space group Fm-3m, ferromagnetic in the lowest state that our search found in HSEsol, unlike the real metal).", "Magnetism: antiferromagnetic, with no net moment. Spins are opposed in all of the V–V pairs at 2.71 Å and in all at 3.80 Å. The spins form alternating (110) layers, 2.2 Å apart. The moments within atomic spheres, whose radii are about 0.4 of each atom's shortest bond and so grow with it, are V ±1.40, Pt ±0.09 μB. This order is the lowest that a search in r²SCAN found from seven collinear starts. In r²SCAN itself, the best order with opposed spins lies 49 meV per V below parallel spins.", "This order strains the crystal by up to 0.2%, which is averaged out in the structure above.", "r²SCAN had relaxed the crystal to 14.55 Å³ per atom.", "Band gap (HSEsol): none, so it is a metal."]}, "run_times": {"this_calculation": ["r²SCAN single point, 14 runs: from 6 s (3 atoms, 960 k-points, light settings) to 65 s (6 atoms, 480 k-points, spin-polarised, light settings) on 4 vCPUs (Intel Xeon), summing to 4.5 min.", "r²SCAN single point, 3 runs (6 atoms, 972 k-points, spin-polarised): 12 to 35 s each on 16 vCPUs, summing to 63 s.", "r²SCAN relaxation, 2 runs (3 atoms, 960 k-points, spin-polarised, 6 steps): 21 to 22 s each on 4 vCPUs (Intel Xeon).", "r²SCAN relaxation, 5 runs: from 12 s (6 atoms, 8×8×8 k-mesh, spin-polarised, 6 steps) to 38 s (3 atoms, 4,608 k-points, spin-polarised, 6 steps) on 16 vCPUs, summing to 1.7 min.", "HSEsol single point, 3 runs: from 31 s (3 atoms, 576 k-points) to 8.7 min (6 atoms, 288 k-points, spin-polarised) on 16 vCPUs (AMD EPYC), summing to 18 min.", "HSEsol relaxation (6 atoms, 288 k-points, spin-polarised, 5 steps): 17 min on 16 vCPUs (AMD EPYC).", "Together these used 10 vCPU-hours."]}}